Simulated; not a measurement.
{"fragment": "SiH3SiH2", "formula": "Si2H5", "face": "tetragonal MoSi₂(112)", "about": "Part of a network of reactions for the thermal atomic layer deposition of MoSi2 on itself. The slab was cut from the crystal at rev-vdW-DF2's lattice (a = 3.215, c = 7.867 Å), and is 8.3 Å thick, with its lowest 57% of atoms held and Si outermost. In rev-vdW-DF2 it had the lowest surface energy of 19 endings of 9 low-index faces that aren't polar, each in its smallest cell, at chemical potentials midway between those of the film's equilibria with its two neighbouring solids. In rev-vdW-DF2's tests of this slab with Cl, CO and an adatom, a finer k-mesh than the energies' moved an energy of adsorption by up to 0.02 eV (1.8%), a wider cell (where the site was the same) by 0.03 eV (2.3%), and more held layers by 0.09 eV (7.4%), where the percentages are of those energies' mean size. Its outer atoms shift off their symmetric places, in patterns that lie within 0.02 eV a cell of one another. The film is taken to be this form of the crystal, though it may grow in another, or be amorphous.", "method": "Plane-wave PAW DFT. rev-vdW-DF2 made the structures and vibrations, from starts that learned potentials proposed, and r²SCAN+rVV10, optB88-vdW and RPBE are single points on those structures. optB88-vdW is close kin to rev-vdW-DF2, so their agreement shows little, and RPBE has no dispersion, so it binds large fragments too weakly. A star marks what is adsorbed. Each fragment is alone in its cell on a clean face, where a film that grows is crowded and rough. Energies are electronic, with no zero-point energy unless they say so. The slab is Mo24Si60, with its lowest 48 atoms held, in a cell of 1.24 nm² by 25 Å, with a dipole correction. Its k-mesh is 2×2 shifted for structures and 3×3 for energies, which are extrapolated from a Gaussian smearing of 0.2 eV. Each energy had a search for lower electronic states. rev-vdW-DF2's also tested for a magnet, and the other methods have spin only where it found one. Free molecules and solids were relaxed in rev-vdW-DF2 too, in cells and meshes of their own, and each method has one cutoff for them and the slab. Atoms count as bonded within 1.22 times the sum of their covalent radii plus 0.1 Å, and hollows of different stacking aren't told apart. Wavenumbers are with the slab held still, so by the reduced mass the stretch of a bond to one of its atoms is too low, by up to about half where that atom is much the lighter.", "search": "The learned potential PET-MAD relaxed 40 starts, which were made by docking it at random sites. It then tried 16 changes to the lowest. Another learned potential relaxed 96 more starts. DFT relaxed 5 of the proposed structures.", "known_errors": ["Against 9 binding energies of H, O and small molecules on Ru, Rh and Ir, derived from measurements, the mean absolute error was 0.33 eV (29% of the mean size) in rev-vdW-DF2, 0.49 (43%) in r²SCAN+rVV10, 0.33 (29%) in optB88-vdW and 0.29 (25%) in RPBE. In rev-vdW-DF2, all of them were too strong. RPBE's error is mostly that of NH₃ and two alkanes, which it binds too weakly or not at all. In rev-vdW-DF2, 7 differences between them of over 0.2 eV (0.61 on average) were 25% off, and 100% had the right sign. So rev-vdW-DF2 missed our pass mark (0.2 eV and 25%, with differences under 50% off and 85% right in sign). Trends between faces are barely tested. No measured case had a halogen, a precursor or a large ligand, or was on Mo or a compound.", "A random 75 early fragments were searched again, about three times as hard and from another seed. In rev-vdW-DF2 that found a state over 0.1 eV lower (3% of a mean formation energy) in 6 of them, by at most 0.8 eV. The larger ones among them had had about 50 to 65 starts on PET-MAD, where later ones have 112."], "first_starts_that_became_something_else_on_PET-MAD": {"SiH3SiH* + H*": 4}, "formation_energy_eV": {"reaction": "2 SiH4(g) → SiH3SiH2* + 1.5 H2(g)", "rev-vdW-DF2": -0.91, "r²SCAN+rVV10": -0.96, "optB88-vdW": -0.94, "RPBE": -0.37, "range": "0.59 eV, 74% of their mean size (0.05 eV without RPBE)", "signs": "agree"}, "in_rev-vdW-DF2": {"bonded": "Si to 1 Si", "bonds_to_the_slab_Å": {"Si1–Si(s)": [2.35]}, "own_bonds_Å": {"Si1–H2": 1.5, "Si1–H3": 1.5, "Si1–Si4": 2.35, "Si4–H5": 1.5, "Si4–H6": 1.5, "Si4–H7": 1.5}, "bader_charge_e": 0.02, "bader_charges_e": {"Si1": 1.31, "H2": -0.64, "H3": -0.64, "Si4": 1.93, "H5": -0.64, "H6": -0.65, "H7": -0.65}, "work_function_eV": {"clean": 4.58, "with_it": 4.6}, "largest_move_of_a_slab_atom_Å": 0.14, "wavenumbers_cm-1": "40 49 69 96 143 268 337 417 472 480 641 649 836 879 904 911 2104 2118 2127 2135 2145", "poses_and_their_eV_above_it_on_the_structures_mesh": [["Si to 1 Si", 0.0], ["Si to 1 Si", 0.03], ["Si to 1 Mo and 1 Si; H to 1 Si", 0.28]], "structure_Å": "Si1 0.00 0.00 2.48; H2 1.44 0.05 2.91; H3 -0.65 -1.19 3.12; Si4 -1.08 1.98 3.15; H5 -0.90 2.24 4.61; H6 -0.51 3.14 2.38; H7 -2.54 1.89 2.86; Si(s) -0.04 -0.14 0.13"}, "run_times": ["a search for a fragment's poses with the learned potential PET-MAD (91 atoms): 142 s on 16 vCPUs (AMD EPYC).", "relaxations with a learned potential, and not DFT (91 atoms): 13 s on one shared H100.", "rev-vdW-DF2 relaxation of a slab, 6 runs (84 to 91 atoms): 23 to 169 s each on 16 vCPUs (AMD EPYC).", "rev-vdW-DF2 single point on a slab, with a search for lower electronic states, 3 runs (84 to 91 atoms): 16 to 186 s each on 16 vCPUs (AMD EPYC).", "r²SCAN+rVV10 single point on a slab, with a search for lower electronic states, 2 runs (84 to 91 atoms): 83 to 92 s each on 16 vCPUs (AMD EPYC).", "optB88-vdW single point on a slab, with a search for lower electronic states, 2 runs (84 to 91 atoms): 26 to 29 s each on 16 vCPUs (AMD EPYC).", "RPBE single point on a slab, with a search for lower electronic states, 2 runs (84 to 91 atoms): 23 to 41 s each on 16 vCPUs (AMD EPYC).", "rev-vdW-DF2 force constants of an adsorbate by finite differences in the DFT code, 2 runs (91 atoms): 146 to 207 s each on 16 vCPUs (AMD EPYC)."]}